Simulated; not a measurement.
{"formula": "C6H14Ge3N2O6", "space_group": "P2_12_12", "property": "refractive index and optical absorption", "method": {"name": "r²SCAN+rVV10 by independent particles, moved to HSE06's gap, without excitons, local fields, phonons or spin–orbit coupling", "program": "dft", "known_error": "In our tests on 54 crystals with direct gaps over 1.2 eV, it missed the refractive index measured below the gap by 3% on average, while Abbe numbers were about a quarter too high, and absorption near the edge was often only half the measured."}, "notes": ["Local fields would lower the index and the absorption most for light polarised perpendicular to its layers. In our tests on four layered semiconductors, that index less the one within the layers was 0.2 to 0.6 too high, so a large birefringence may be half the real one, and a small one many times too small or of the wrong sign.", "The remaining notes are on the crystal's structure and ground state.", "The gap in r²SCAN+rVV10 is typically 20 to 30% too narrow, by our tests."], "structure": {"cell": {"a": 5.304, "b": 7.359, "c": 14.632}, "sites": [["N", "4c", 0.1872, 0.1342, 0.2166], ["H", "4c", 0.0592, 0.2689, 0.3855], ["H", "4c", 0.126, 0.2657, 0.2167], ["H", "4c", 0.1231, 0.7012, 0.6136], ["H", "4c", 0.1265, 0.6354, 0.8021], ["H", "4c", 0.165, 0.121, 0.5349], ["H", "4c", 0.2305, 0.4268, 0.5229], ["H", "4c", 0.2618, 0.9175, 0.3017], ["Ge", "2a", 0, 0, 0.1112], ["Ge", "4c", 0.2358, 0.1208, 0.9168], ["C", "4c", 0.1335, 0.0387, 0.4737], ["C", "4c", 0.1366, 0.0361, 0.3019], ["C", "4c", 0.1835, 0.1495, 0.3874], ["O", "2a", 0, 0, 0.8579], ["O", "2b", 0, 0.5, 0.1227], ["O", "4c", 0.1764, 0.1442, 0.0326], ["O", "4c", 0.2417, 0.3339, 0.866]], "relaxed_in": "r²SCAN+rVV10", "starting_structure": "a measured one from the Crystallography Open Database"}, "values": {"refractive_index_at_long_wavelengths": 1.63, "electronic_permittivity": 2.67, "refractive_index_at_589_nm": 1.65, "refractive_index_at_589_nm_by_polarisation": {"along a": 1.64, "along b": 1.65, "along c": 1.66}, "birefringence_at_long_wavelengths": 0.019, "birefringence_at_589_nm": 0.019, "abbe_number": 58, "onset_of_direct_absorption_at_1_per_μm_eV": 5.61, "onset_above_band_gap_eV": 0.08, "onset_of_direct_absorption_at_10_per_μm_eV": 6.85, "direct_absorption_at_589_nm_per_μm": 0, "efficiency_of_an_ideal_solar_cell_0.5_μm_thick_by_direct_absorption_percent": 0.0}, "ground_state": {"method": "r²SCAN+rVV10", "program": "dft", "energy_above_hull_meV_per_atom": 62, "magnetic_order": "none"}, "notes_on_the_results": {"notes": ["Every transition is moved up by 1.23 eV, which makes the least direct gap 5.54 eV, as in HSE06. That is also its band gap, to within 0.02 eV.", "The transition across r²SCAN+rVV10's least direct gap, at Γ, is weak: its Kane energy 2|p|²/m is 0.09 eV, as a mean over polarisations (0.00 along a, 0.00 along b and 0.27 along c). The first transition at that point whose mean Kane energy is 1 eV or more lies 0.41 eV higher.", "The polarisations' onsets lie close together: their spread, from where one reaches 1 per μm to where all do, is 0.06 eV.", "The onsets share the error of HSE06's gap. In our tests on crystals other than halides to which it gave 4 to 6 eV, HSE06 missed 14 measured band gaps by 0.4 eV on average, nearly always too narrow, and 28 edges of absorption by as much, either way."]}, "run_times": {"this_property": ["HSE06 single point with band energies (62 atoms, 8 k-points, bands at 5 k-points): 47 s on 16 vCPUs (AMD EPYC).", "r²SCAN+rVV10 single point with independent-particle optics (62 atoms, 36 k-points, 18-point k-mesh for the optics, 269 bands, k·p interpolation between the k-points): 49 s on 16 vCPUs (AMD EPYC).", "r²SCAN+rVV10 single point with independent-particle optics (62 atoms, 36 k-points, 1 k-point for the optics, 92 empty bands): 35 s on 16 vCPUs (AMD EPYC).", "Together these used 35 vCPU-minutes."]}}